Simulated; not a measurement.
{"material": "amorphous Si₇₆Sc₂₄ oxide", "family": "silicate, aluminate and oxynitride glasses", "design": {"Al": 0, "Mg": 0, "Sr": 0, "La": 0, "Y": 0, "Sc": 24, "Ta": 0, "Ti": 0, "nitrogen": 0}, "nominal_atomic_percent": {"Si": 26.39, "Sc": 8.33, "O": 65.28}, "method": "A learned potential (a NEP fitted to r²SCAN) cooled 16 melts of about 401 atoms from 4008 K at 7 K/ps in LAMMPS. Anions were kept from pairing in the melts, and any percentage of N in the name is of the anions. The densities and neighbours are the potential's, at 300 K, over the 16 that stayed amorphous. The mean coordination counts the anions around a cation, which lie within 2.75 Å of Sc and 2.1 Å of Si. The neighbours are counted in the same way. The rest are means over small cells, which the potential quenched faster. r²SCAN in the DFT code relaxed the atoms without spin, in a cell whose volume the potential had set, and HSE06 was run on the result. A gap lies between a cell's highest filled and lowest empty levels at Γ, so tail and defect states count. The formation energy is from the elements' crystals and O₂ and N₂ molecules, with no correction. The quench is many orders of magnitude faster than any real melt's, and the glass has no hydrogen or pores, so a deposited film may be denser or lighter. This composition may crystallise or unmix when it is really melted.", "check_against_measurements": {"summary": "This method's density was compared with 56 measurements on bulk silicate, aluminate and oxynitride glasses, of which 23 were new after the potential's last refit. It was 4% low on average and 11% low at worst, in the only glass with Ta, and a change between two glasses was off by 3.7% (root mean square). Only one glass had Ti, and every one with nitrogen also had Mg, Sr, Sc, Y or La. The number density is the same quantity over the known mean mass, so it has the same errors. No deposited film was compared, and nor was any gap, formation energy or coordination number.", "properties": {"density": {"bar": "met", "least_change_taken_as_resolved": "8%"}, "number density": {"bar": "met", "least_change_taken_as_resolved": "8%"}}}, "density_g_per_cm3": {"mean": 2.457, "standard_error": 0.009}, "atoms_per_nm3": {"mean": 68.497, "standard_error": 0.241}, "mean_coordination": {"mean": 4.305, "standard_error": 0.007}, "formation_energy_ev_per_atom": {"mean": -3.063, "standard_error": 0.008}, "r2scan_gap_ev": {"mean": 4.195, "standard_error": 0.117}, "hse06_gap_ev": {"mean": 5.55, "standard_error": 0.116}, "each_glass_density_g_per_cm3": [2.422, 2.547, 2.445, 2.444, 2.425, 2.447, 2.46, 2.436, 2.489, 2.454, 2.453, 2.458, 2.441, 2.481, 2.506, 2.402], "neighbours": {"Sc": {"O": {"number": 5.262, "distance_angstrom": 2.137}}, "Si": {"O": {"number": 4.004, "distance_angstrom": 1.628}}}, "small_cells": {"asked": 6, "relaxed": 6, "with_hse06": 6, "whose_relaxation_ended_early": 0, "with_crystalline_order": 0}, "run_times": ["a learned potential's quench at 7 K/ps in LAMMPS, 4 melts to a run, 4 runs (398 to 403 atoms): 2,810 to 4,871 s each on 4 vCPUs (AMD EPYC, Intel Xeon).", "a learned potential's quench of 6 small cells in LAMMPS (78 atoms): 222 s on 4 vCPUs (AMD EPYC).", "r²SCAN relaxation, 6 runs (78 to 83 atoms): 38 to 74 s each on 16 vCPUs (AMD EPYC, Intel Xeon).", "r²SCAN single point, 6 runs (78 to 83 atoms): 7 to 10 s each on 16 vCPUs (AMD EPYC, Intel Xeon).", "HSE06 single point, 6 runs (78 to 83 atoms): 12 to 25 s each on 16 vCPUs (AMD EPYC)."]}